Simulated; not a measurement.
{"formula": "Cu3PSe2S2", "space_group": "Pmn2_1", "property": "Bader charges", "method": {"name": "r²SCAN, with Bader's analysis of the density", "program": "our DFT code", "known_error": "In our tests on over 100 crystals, our DFT code's and VASP's mean charges of an element differed by 0.01 e in the median, and by about 0.3 e at most, in perchlorates, where our DFT code's match a calculation with all the electrons."}, "notes": ["A Bader charge is not an oxidation state: in a salt it's usually smaller, and in an alloy it also counts how the atoms share the space.", "Our own script averages the atoms' charges, and gives any maximum of the density on a bond between two like atoms of a non-metal or metalloid to those atoms.", "The remaining notes are on the crystal's structure and ground state.", "r²SCAN puts Cu's and Ag's filled d levels too high, so such a compound's gap is typically 0.6 to 1.1 eV too narrow, and can close."], "values": {"mean_charges_e": {"Cu": 0.5, "P": 0.78, "Se": -0.45, "S": -0.7}, "mean_basin_volumes_Å3": {"Cu": 14.1, "P": 14.0, "Se": 24.8, "S": 21.9}}, "structure": {"cell": {"a": 7.371, "b": 6.509, "c": 6.238}, "sites": [["Cu", "2a", 0, 0.1721, 0], ["Cu", "4b", 0.2476, 0.3406, 0.4621], ["P", "2a", 0, 0.8188, 0.492], ["Se", "2a", 0, 0.1435, 0.6127], ["Se", "2a", 0, 0.8241, 0.1311], ["S", "4b", 0.2348, 0.6623, 0.6016]], "relaxed_in": "r²SCAN", "starting_structure": "a calculated one from the Materials Project"}, "ground_state": {"method": "r²SCAN", "program": "our DFT code", "energy_above_hull_meV_per_atom": 18, "magnetic_order": "none"}, "run_times": {"this_property": ["Our DFT code, r²SCAN single point with Bader charges (16 atoms, 128 k-points): 34 s on 4 vCPUs (AMD EPYC)."]}}